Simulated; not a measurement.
{"material": "amorphous SiO₂/largely crystalline HfO₂ with an oxide layer of 75% Be and 25% Li", "family": "dipole layers between amorphous silica and largely crystalline hafnia", "design": {"dopant": "Li", "codopant": "Be", "share": 75}, "added_cations_1e14_per_cm2": {"Be": 5.44, "Li": 1.81}, "method": "Learned potentials made this structure. NEP89 quenched the two films, and PET-MAD relaxed them, and then, with every mass set to 25 u, melted the middle of the stack at 5000 K, held it at 3200 K for 4.5 ps, cooled it to 1400 K in 9 ps and then to 100 K, and relaxed it. r²SCAN at 500 eV (PAW, Γ point, dipole correction) then relaxed it for up to 12 steps, towards 0.12 eV/Å. Atoms tagged 0 stayed where the potentials put them, and those tagged 2 moved as one body. The undoped stacks' and crystalline oxides' values were calculated beforehand in the DFT code, with the same PAW files. A threshold shift is the vacuum step of a blank, which is the same stack with a layer of HfO₂, less this stack's.", "check_against_measurements": "This method missed its check: for six elements, differences between mean shifts were 0.32 V off, where 0.25 was allowed and predicting no change gives 0.44. That supports a large change's direction, and not its size. The other quantities are unchecked. No measured shift was compared for Be. No measured shift was compared for Li.", "limits": "There is no silicon channel, gate metal or fixed charge, and the layer was put at the interface by hand. The potentials have no explicit long-range electrostatics. PET-MAD's energies favour large dipoles more than r²SCAN's do, so it probably exaggerates differences between layers. The slab's free faces can set its gap. The melt's height is fixed by an assumed volume for each oxide, which the added thickness mostly repeats.", "note": "This is one small glass. Its step scatters from glass to glass by 0.6 to 1.2 V, depending on the layer, so only the mean of many is a prediction. A state's shares are as the DFT code divides it among the atoms, and another division would give other shares.", "zero_of_the_shifts": "The blank only adds HfO₂ to HfO₂, which should shift nothing, yet its vacuum step lies 0.26 ± 0.05 V from that of the stack with no layer, for an unknown cause. So the zero of these shifts is unsure by about that much, and those from the blank were mostly more negative than the measured ones. This layer's mean shift is negative from the blank and positive from the stack with no layer, so the calculation doesn't show which way it moves a threshold.", "threshold_shift_of_all_cells_V": {"mean": -0.21, "standard_error": 0.079, "cells": 128, "mean_from_the_stack_with_no_layer": 0.055}, "r2SCAN": {"vacuum_step_hafnia_less_silica_eV": -0.626, "slab_gap_eV": 4.553, "highest_filled_state_shares": {"O": 0.95, "Si": 0.0, "Hf": 0.05, "Be": 0.0, "Li": 0.0}, "lowest_empty_state_shares": {"O": 0.39, "Si": 0.0, "Hf": 0.61, "Be": 0.0, "Li": 0.0}, "threshold_shift_V": -0.894, "largest_force_left_eV_per_angstrom": 0.114, "dopants": {"Be": {"effective_coordination_number": 3.1, "oxygen_bond_angstrom": 1.565, "share_of_its_oxygens_on_Si": 0.41, "share_of_its_oxygens_on_Hf": 0.65}, "Li": {"effective_coordination_number": 3.17, "oxygen_bond_angstrom": 1.952, "share_of_its_oxygens_on_Si": 0.43, "share_of_its_oxygens_on_Hf": 0.57}}, "Si_O_Si_bridges": 44, "oxygens_on_one_Si": 8, "O_O_bonds": 0}, "structure_from_the_learned_potentials": {"cell_angstrom": [10.5, 10.5, 28.0], "elements": "O Si O Si O O O Si O O Si Si O O Si Si O Si O Si O O O O O O Si O O Si Si O Si O O O O O O O O O Si O Si Si Si Si O O O O O O O O Si Si O O O O Si Si O O Si O O O O Si O O Hf O Hf O O O O O O O Hf Hf O Hf O O O O O O O O O O O Hf O Hf O O O Hf Hf O Hf O Hf O O O O Hf O O O O O Hf Hf Hf O Hf O Hf O O O O O Hf Hf O Hf Hf Hf O Hf O Hf O O Be O O Be Be Li O Be Be Be O O Li O", "tags": "100110101110011100010110001110011100100000011001011110001000101100111110121121111111111222122111222222212111222122212121222111112221211222211122111111111111111", "positions_angstrom": [[5.831, 1.553, 12.373], [8.084, 5.656, 6.804], [2.458, 1.23, 8.001], [1.419, 0.297, 12.398], [3.893, 5.76, 10.041], [4.621, 7.228, 5.709], [2.505, 3.282, 10.032], [8.967, 0.831, 7.389], [5.608, 9.511, 13.029], [5.657, 8.14, 10.647], [3.283, 4.527, 10.934], [7.81, 8.662, 7.006], [7.625, 8.585, 8.639], [8.452, 6.774, 10.909], [2.357, 7.858, 12.362], [6.52, 9.128, 9.705], [8.011, 5.58, 8.433], [2.859, 3.557, 5.971], [8.404, 7.239, 6.477], [8.248, 6.974, 12.523], [5.014, 1.647, 7.447], [8.008, 0.19, 12.983], [8.733, 1.784, 10.887], [6.356, 9.006, 6.374], [0.539, 3.223, 8.169], [4.599, 8.04, 8.173], [5.876, 2.804, 11.353], [9.358, 4.361, 10.39], [6.649, 7.109, 12.801], [5.016, 5.669, 6.123], [3.93, 6.607, 8.599], [7.209, 10.127, 10.742], [1.243, 7.385, 9.449], [2.395, 4.916, 12.194], [9.648, 1.973, 6.44], [4.716, 5.544, 7.701], [1.163, 0.723, 10.772], [10.43, 6.488, 9.157], [6.643, 5.344, 6.039], [5.637, 10.237, 8.962], [2.336, 6.854, 8.357], [2.965, 3.714, 7.583], [6.07, 1.26, 8.594], [4.493, 3.595, 11.527], [5.44, 8.075, 12.282], [10.417, 3.417, 6.65], [4.815, 8.59, 6.643], [8.477, 0.288, 11.397], [9.85, 0.458, 8.683], [9.662, 9.774, 10.988], [7.146, 3.751, 11.598], [2.417, 1.473, 12.863], [1.756, 7.249, 10.971], [3.967, 4.629, 5.376], [7.546, 1.38, 7.947], [0.984, 8.976, 9.248], [6.35, 0.406, 13.405], [3.644, 0.997, 6.858], [3.87, 9.921, 6.428], [9.304, 4.615, 6.419], [1.791, 9.91, 15.521], [1.226, 3.705, 5.668], [9.043, 5.808, 9.712], [8.732, 3.318, 11.468], [8.76, 9.914, 6.601], [3.258, 1.998, 5.612], [0.218, 10.251, 9.838], [6.245, 0.853, 14.9], [5.882, 2.245, 9.838], [9.081, 8.147, 13.309], [0.096, 0.086, 13.35], [2.073, 2.758, 8.535], [1.227, 2.188, 15.045], [3.338, 9.143, 20.802], [8.727, 3.648, 17.176], [8.685, 7.827, 18.869], [1.586, 8.029, 21.087], [1.557, 7.436, 18.766], [8.896, 9.949, 15.287], [3.952, 7.498, 12.552], [10.425, 9.913, 17.261], [8.531, 2.483, 18.965], [3.297, 2.402, 16.842], [1.419, 7.448, 13.598], [3.198, 1.297, 18.551], [3.526, 6.512, 18.399], [5.082, 7.782, 19.016], [10.337, 0.116, 22.19], [8.585, 4.213, 22.616], [5.084, 4.213, 22.624], [1.658, 10.435, 18.887], [8.588, 1.407, 22.565], [1.588, 9.467, 22.614], [5.4, 5.411, 18.057], [8.988, 5.758, 13.322], [0.198, 4.63, 17.548], [10.336, 9.143, 20.801], [8.585, 9.465, 22.616], [5.086, 6.656, 22.566], [3.338, 5.363, 22.192], [10.333, 1.366, 20.606], [3.338, 0.112, 22.193], [1.583, 6.657, 22.559], [8.686, 10.464, 19.038], [1.582, 1.409, 22.563], [10.409, 1.006, 18.628], [10.205, 6.443, 18.319], [1.509, 2.478, 18.92], [6.836, 0.114, 22.192], [3.339, 3.893, 20.801], [8.584, 2.778, 21.09], [7.024, 0.566, 17.452], [6.832, 3.894, 20.803], [3.338, 1.366, 20.61], [5.087, 9.464, 22.62], [1.666, 3.726, 16.327], [6.831, 6.617, 20.61], [3.778, 10.19, 17.587], [6.834, 9.145, 20.8], [3.058, 4.857, 17.339], [10.336, 6.615, 20.606], [8.585, 8.028, 21.09], [6.835, 5.362, 22.194], [2.074, 9.142, 17.301], [1.155, 5.107, 14.785], [10.435, 6.66, 14.6], [10.232, 7.261, 16.473], [0.198, 0.503, 15.435], [1.589, 4.215, 22.616], [3.337, 6.616, 20.609], [5.09, 1.407, 22.568], [4.884, 2.591, 18.931], [8.587, 6.654, 22.56], [4.863, 3.632, 17.282], [6.848, 6.79, 18.467], [10.337, 3.891, 20.801], [5.086, 8.026, 21.091], [1.588, 2.777, 21.089], [10.337, 5.363, 22.189], [8.32, 5.375, 18.171], [8.336, 9.467, 17.262], [6.878, 8.108, 16.99], [5.085, 2.776, 21.093], [6.835, 1.368, 20.608], [3.405, 7.682, 16.884], [6.63, 1.43, 16.245], [3.105, 3.68, 14.546], [8.998, 4.381, 15.397], [2.446, 2.348, 14.121], [9.06, 9.66, 13.764], [5.062, 8.897, 17.24], [9.387, 3.23, 12.905], [9.044, 4.278, 13.917], [2.317, 4.708, 13.722], [7.583, 1.105, 18.952], [10.009, 1.984, 16.852], [6.678, 3.008, 16.593], [3.109, 1.892, 11.23], [2.305, 9.464, 12.226]]}, "structure_after_r2SCAN": {"cell_angstrom": [10.5, 10.5, 28.0], "elements": "O Si O Si O O O Si O O Si Si O O Si Si O Si O Si O O O O O O Si O O Si Si O Si O O O O O O O O O Si O Si Si Si Si O O O O O O O O Si Si O O O O Si Si O O Si O O O O Si O O Hf O Hf O O O O O O O Hf Hf O Hf O O O O O O O O O O O Hf O Hf O O O Hf Hf O Hf O Hf O O O O Hf O O O O O Hf Hf Hf O Hf O Hf O O O O O Hf Hf O Hf Hf Hf O Hf O Hf O O Be O O Be Be Li O Be Be Be O O Li O", "tags": "100110101110011100010110001110011100100000011001011110001000101100111110121121111111111222122111222222212111222122212121222111112221211222211122111111111111111", "positions_angstrom": [[5.974, 1.587, 12.44], [8.084, 5.656, 6.804], [2.458, 1.23, 8.001], [1.675, 0.33, 12.226], [3.951, 5.76, 10.026], [4.621, 7.228, 5.709], [2.545, 3.294, 10.012], [8.967, 0.831, 7.389], [5.738, 9.53, 13.03], [5.724, 8.173, 10.673], [3.353, 4.519, 10.906], [7.81, 8.662, 7.006], [7.625, 8.585, 8.639], [8.462, 6.796, 10.89], [2.448, 7.84, 12.311], [6.558, 9.163, 9.721], [8.011, 5.58, 8.433], [2.859, 3.557, 5.971], [8.404, 7.239, 6.477], [8.34, 7.028, 12.518], [5.014, 1.647, 7.447], [8.166, 0.22, 12.966], [8.804, 1.819, 10.852], [6.356, 9.006, 6.374], [0.539, 3.223, 8.169], [4.599, 8.04, 8.173], [5.953, 2.8, 11.373], [9.411, 4.385, 10.38], [6.728, 7.101, 12.824], [5.016, 5.669, 6.123], [3.93, 6.607, 8.599], [7.284, 10.19, 10.704], [1.245, 7.386, 9.446], [2.519, 4.929, 12.188], [9.648, 1.973, 6.44], [4.716, 5.544, 7.701], [1.29, 0.751, 10.636], [10.43, 6.488, 9.157], [6.643, 5.344, 6.039], [5.637, 10.237, 8.962], [2.336, 6.854, 8.357], [2.965, 3.714, 7.583], [6.07, 1.26, 8.594], [4.562, 3.576, 11.478], [5.532, 8.079, 12.31], [10.417, 3.417, 6.65], [4.815, 8.59, 6.643], [8.564, 0.322, 11.372], [9.85, 0.458, 8.683], [9.751, 9.818, 10.985], [7.198, 3.784, 11.545], [2.739, 1.469, 12.634], [1.832, 7.217, 10.929], [3.967, 4.629, 5.376], [7.546, 1.38, 7.947], [0.984, 8.976, 9.248], [6.522, 0.4, 13.42], [3.644, 0.997, 6.858], [3.87, 9.921, 6.428], [9.304, 4.615, 6.419], [2.372, 9.848, 15.288], [1.226, 3.705, 5.668], [9.045, 5.826, 9.712], [8.779, 3.341, 11.445], [8.76, 9.914, 6.601], [3.258, 1.998, 5.612], [0.266, 10.275, 9.808], [6.536, 0.779, 14.94], [5.884, 2.196, 9.87], [9.138, 8.243, 13.19], [0.394, 0.167, 13.223], [2.073, 2.758, 8.535], [1.811, 2.104, 14.962], [4.034, 9.08, 20.608], [9.367, 3.573, 17.058], [9.342, 7.762, 18.723], [2.282, 7.966, 20.894], [2.229, 7.372, 18.554], [9.349, 9.998, 15.218], [4.043, 7.49, 12.564], [11.061, 9.828, 17.077], [9.195, 2.426, 18.795], [4.03, 2.329, 16.638], [1.481, 7.421, 13.51], [3.896, 1.216, 18.341], [4.207, 6.466, 18.193], [5.76, 7.719, 18.818], [11.032, 0.053, 21.997], [9.281, 4.151, 22.423], [5.78, 4.15, 22.43], [2.336, 10.377, 18.654], [9.284, 1.345, 22.372], [2.284, 9.405, 22.42], [6.083, 5.366, 17.81], [9.091, 5.795, 13.273], [0.828, 4.547, 17.408], [11.031, 9.081, 20.607], [9.28, 9.403, 22.423], [5.781, 6.593, 22.373], [4.033, 5.3, 21.999], [11.029, 1.303, 20.412], [4.034, 0.05, 21.999], [2.279, 6.595, 22.366], [9.372, 10.404, 18.909], [2.278, 1.346, 22.369], [11.081, 0.929, 18.437], [10.857, 6.357, 18.201], [2.199, 2.422, 18.648], [7.532, 0.051, 21.999], [4.034, 3.831, 20.608], [9.28, 2.715, 20.897], [7.621, 0.467, 17.39], [7.528, 3.832, 20.609], [4.034, 1.304, 20.417], [5.782, 9.402, 22.426], [2.343, 3.632, 16.249], [7.526, 6.554, 20.417], [4.44, 10.113, 17.351], [7.529, 9.082, 20.607], [3.745, 4.771, 17.2], [11.031, 6.553, 20.412], [9.28, 7.966, 20.896], [7.53, 5.3, 22.001], [2.735, 9.082, 17.053], [1.738, 5.111, 14.839], [10.727, 6.368, 14.629], [10.667, 7.216, 16.388], [0.746, 0.422, 15.259], [2.284, 4.153, 22.422], [4.033, 6.554, 20.415], [5.785, 1.344, 22.375], [5.581, 2.537, 18.74], [9.283, 6.592, 22.367], [5.557, 3.565, 17.096], [7.512, 6.711, 18.288], [11.033, 3.829, 20.608], [5.782, 7.964, 20.898], [2.283, 2.715, 20.895], [11.033, 5.301, 21.996], [8.987, 5.277, 18.088], [8.979, 9.38, 17.156], [7.557, 8.006, 16.798], [5.781, 2.714, 20.899], [7.53, 1.306, 20.415], [4.057, 7.6, 16.657], [7.222, 1.314, 16.182], [3.608, 3.624, 14.342], [9.596, 4.551, 15.282], [2.916, 2.312, 13.919], [9.272, 9.683, 13.713], [5.731, 8.821, 16.965], [9.392, 3.233, 12.901], [9.166, 4.347, 13.852], [2.738, 4.695, 13.685], [8.242, 1.016, 18.822], [10.563, 1.903, 16.679], [7.392, 2.916, 16.417], [3.405, 1.881, 10.994], [2.46, 9.439, 12.057]]}, "run_times": ["melt and quench of 2 cells with the learned potential PET-MAD, 64 runs (159 atoms): 2,230 to 5,603 s each on 4 vCPUs (AMD EPYC, Intel Xeon).", "r²SCAN relaxation, 128 runs (159 atoms): 107 to 1,411 s each on 16 vCPUs (AMD EPYC, Intel Xeon).", "HSE06 single point, 4 runs (159 atoms): 487 to 757 s each on 16 vCPUs (AMD EPYC, Intel Xeon)."]}